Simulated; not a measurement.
{"formula": "MgGa2O4", "space_group": "P4_122", "property": "point defect", "of": {"defect": "Zn on Ga's site", "site": ["Ga", "4c", 0.2533, 0.2533, 0.375]}, "method": {"name": "r²SCAN supercell at one k-point, searched from several starting structures in PBEsol, corrected for its size, and set against HSE06's band edges", "program": "VASP 6.6.1, with our DFT code for the band edges and the permittivity, and pydefect 0.10.1 for the correction", "known_error": "Twenty-four acceptors' levels were 0.26 eV from measured ones on average, and mostly too deep, and localised holes were up to 0.8 eV too deep; formation energies were 0.5 eV off for Schottky and Frenkel pairs, nearly all in halides, and a like calculation of neutral oxygen vacancies was 0.8 eV off."}, "notes": ["Charges from +1 to −1 were calculated, in a supercell of 112 atoms whose images lie 11.7 Å apart. There, at one mean-value k-point, away from Γ, VASP relaxed nine defect structures with PBEsol, and then, with r²SCAN, the best at each charge that the defect held. A relaxation stops, often at its first step in the second functional, once it is predicted to gain under 4 meV more in the first or 8 meV in the second, and that gain is counted. One that runs out of steps may have up to 50 meV left. The size correction (after Kumagai and Oba) uses a static permittivity of 9.5 to 9.6 by axis. Of two sites it is on the one that is lowest at a charge of −1, by 0.36 eV in PBEsol. Its other charges were started only there, and on another site its levels may differ.", "The remaining notes are on the crystal's structure and ground state.", "The gap in r²SCAN is typically 20 to 30% too narrow, by our tests."], "caution": "Some of these results are doubtful; see the notes after them.", "values": {"host_band_gap_eV": 4.76, "stable_charges": [0, -1], "further_charges_may_be_stable": true, "transition_levels": [{"charges": "0/-1", "above_valence_band_eV": 1.46, "below_conduction_band_eV": 3.29, "kind": "hole localised at the defect"}], "formation_energy_with_fermi_level_at_valence_band_top_eV": {"0": 1.61, "-1": 3.08}, "formation_energy_with_fermi_level_in_mid_gap_eV": 0.7, "growth_for_these_energies": {"favours_the_defect": "most", "chemical_potentials_from_elements_at_0_K_eV": {"Zn": -2.18, "Ga": -3.75}, "in_equilibrium_with": ["O₂ gas at 1000 K and 1 bar", "solid MgO from the Materials Project", "solid ZnGa₂O₄ from the Materials Project"]}, "unpaired_electrons": {"0": 1, "-1": 0}, "capture_of_a_carrier": {"charge_before": 0, "captures": "electron", "zero_phonon_line_eV": 3.29, "relaxation_energy_eV": 1.09, "mean_phonon_energy_meV": 62, "huang_rhys_factor": 17.6, "classical_barrier_to_nonradiative_capture_eV": 1.11, "emission_peak_if_radiative_eV": 2.2, "emission_width_at_300_K_eV": 0.67}}, "structure": {"cell": {"a": 5.849, "c": 8.264}, "sites": [["Mg", "4a", 0, 0.2448, 0], ["Ga", "4b", 0.5, 0.2427, 0], ["Ga", "4c", 0.2533, 0.2533, 0.375], ["O", "8d", 0.0106, 0.2579, 0.751], ["O", "8d", 0.258, 0.4865, 0.9899]], "relaxed_in": "r²SCAN", "starting_structure": "a calculated one from the Open Quantum Materials Database"}, "ground_state": {"method": "r²SCAN", "program": "our DFT code", "energy_above_hull_meV_per_atom": 0, "magnetic_order": "none"}, "notes_on_the_results": {"notes": ["Aligned by the mean electrostatic potential, HSE06's valence-band top lies 0.81 eV below r²SCAN's, and its conduction-band bottom 0.29 eV above r²SCAN's, whose gap is 3.66 eV with the supercell's settings. Unless it is said below, a deep level stays put while those edges move, so its depth changes by that edge's shift.", "At the level (0/−1) the hole is localised on a single O (one with 1 Ga, 2 Mg and 1 Zn neighbours). Its energy is taken from the orbital that it empties, in the distorted cell with that orbital filled, since r²SCAN would spread it out, and moves with the valence-band top from r²SCAN to HSE06. It isn't known whether the defect can turn positive, since no starting structure put a second hole into the first one's distortion.", "At a charge of −1, it has 4 O at 1.95 to 1.99 Å, where Ga had 4 O at 1.86 to 1.89 Å. At a charge of 0 the defect has the localised hole. 68% of its orbital is on one O, with 7% on another O and 6% on one Zn nearby. The first O's bond to Ga, of 1.89 Å, lengthens by 0.13 Å, its bond to Zn, of 1.95 Å, lengthens by 0.02 Å, and its 2 bonds to Mg, of 1.99 Å, lengthen by between 0.11 and 0.21 Å.", "At a charge of 0 the defect can capture an electron from the conduction-band bottom, which frees 3.29 eV. The atoms then move, by 1.8 amu^½ Å in mass-weighted distance, and give 1.09 eV to phonons, so the emission peaks at 2.20 eV. Of that relaxation, 0.34 eV is the correction for the cell's size, mostly for the ions' polarisation beyond it. The motion and its forces are only those within the cell. By the forces that set off that motion, the phonons' mean energy is 62 meV, and so the Huang–Rhys factor is 18. That makes the band 0.61 eV wide at half its height in the cold, and 0.67 eV at 300 K. The two states' parabolas cross 1.1 eV up, which is the classical barrier to capture without light. Any error in HSE06's gap passes into these energies. Stiff modes rule the phonons' mean energy, so the Huang–Rhys factor is a lower bound. In our tests in GaN, this method's emission peaks were 0.15 to 0.9 eV too low.", "By this method a hole also traps itself in the perfect crystal, by 0.57 eV, so no more than the rest of its depth binds it to the defect.", "O₂ is taken as no richer than at 1000 K and 1 bar, and all else is at 0 K. With the Fermi level less than 1.68 eV below the conduction-band bottom its energy is below zero, so it would form until it had pushed the Fermi level back.", "Only the nearest neighbours are listed, so longer bonds may be left out. HSE06 often makes so wide a gap too narrow, by a few tenths of an eV or, in the widest, by over 2 eV, so levels may lie further from one edge or both than is given, and one just inside the true gap may be missed. The edges' error also passes into the formation energies of charged states, and of those with a shallow or localised carrier."]}, "run_times": {"this_property": ["Our DFT code, r²SCAN single point (28 atoms, 36 k-points): 18 s on 4 vCPUs (AMD EPYC).", "Our DFT code, HSE06 single point (28 atoms, 32 k-points): 75 s on 16 vCPUs (AMD EPYC).", "Our DFT code, r²SCAN single point with band energies (28 atoms, 64 k-points, bands at 4 k-points): 19 s on 4 vCPUs (Intel Xeon).", "Our DFT code, r²SCAN DFPT Γ-point phonons, permittivity and Born charges with their ground state (28 atoms, 36 k-points, further k-points of its own for the field's response): 76 s on 16 vCPUs (AMD EPYC).", "pydefect, finite-size charge corrections, 16 runs: 2 to 3 s each on 4 vCPUs (AMD EPYC), summing to 41 s.", "Its runs, timed or not, include those on the perfect crystal, and any on an element, but not those behind its hull of competing phases."]}}